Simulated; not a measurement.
{"formula": "MgMnAu2", "space_group": "P4/mmm", "property": "plasma frequency and Fermi velocity", "method": {"name": "r²SCAN", "program": "The DFT code and BoltzTraP2 26.3.1", "known_error": "In our tests on 28 metals, its plasma frequencies missed the measured ones by 13% in the median and were mostly too high, most of all in the magnets Fe and FeSn, at 1.7 and 2.6 times the measured."}, "notes": ["BoltzTraP2 interpolated the bands from 256 irreducible k-points. The sums over the Fermi surface are at 300 K, without spin–orbit coupling. The plasma frequency is Drude's, unscreened. All electrons are taken to have one mean free path λ, which isn't calculated. Correlations that make electrons heavier are left out.", "These are the figures of the magnetic order that is given, and can change much with that order.", "The remaining notes are on the crystal's structure and ground state.", "r²SCAN can give a metal moments that are too large, or that the real one lacks, and can choose the wrong order."], "caution": "The crystal's structure or ground state is in some doubt; see the notes after the results.", "structure": {"cell": {"a": 3.246, "c": 6.467}, "sites": [["Mg", "1a", 0, 0, 0], ["Mn", "1b", 0, 0, 0.5], ["Au", "2h", 0.5, 0.5, 0.2575]], "relaxed_in": "r²SCAN", "starting_structure": "a calculated one from the Alexandria database"}, "values": {"plasma_frequency_eV": 7.4, "rms_fermi_velocity_1e5_m_per_s": 10.1, "resistivity_times_mean_free_path_1e-16_ohm_m2": 9.75, "lowest_plasma_frequency_eV": 7.26, "highest_plasma_frequency_eV": 7.68, "resistivity_times_mean_free_path_along_best_axis_1e-16_ohm_m2": 9.01, "resistivity_times_mean_free_path_along_worst_axis_1e-16_ohm_m2": 10.2, "spin_polarisation_of_current_percent": 15}, "ground_state": {"method": "r²SCAN", "program": "dft", "energy_above_hull_meV_per_atom": 23, "magnetic_order": "ferromagnetic", "kind_of_order_is_decided_in_this_method": false}, "notes_on_the_results": {"notes": ["The plasma frequency is 7.26 eV in the ab plane and 7.68 along c, with a root mean square of 7.40.", "The resistivity times λ is 10.2 × 10⁻¹⁶ Ω m² in the ab plane and 9.01 along c, with a harmonic mean of 9.75.", "The mean plasma frequency is 5.61 eV for the majority spin and 4.83 eV for the minority spin, which add in squares. In these sums the two spins have 0.14 and 0.21 states per eV and atom, with root-mean-square velocities of 12.2 and 8.48 × 10⁵ m/s. With one relaxation time, the current's spin polarisation is 15%, in favour of the majority spin.", "The remaining notes are on the crystal's structure and ground state.", "The magnetic order is undecided, since the lowest states are too close to rank with confidence."]}, "run_times": {"this_property": ["r²SCAN single point with band energies, 3 runs (4 atoms, 3,072 k-points, spin-polarised): from 9 s (bands at 108 k-points) to 11 s (bands at 320 k-points) on 16 vCPUs (Intel Xeon), summing to 30 s.", "BoltzTraP2, band interpolation and Boltzmann transport, 2 runs (4 atoms, 8 bands): 13 s (256 irreducible k-points) and 14 s (108 irreducible k-points) on 4 vCPUs (AMD EPYC).", "Together these used 9.8 vCPU-minutes."]}}